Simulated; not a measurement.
{"formula": "Ca2PoI2", "space_group": "P-3m1", "property": "Bader charges", "method": {"name": "r²SCAN+rVV10, with Bader's analysis of the density", "program": "our DFT code", "known_error": "In our tests on over 100 crystals, our DFT code's and VASP's mean charges of an element differed by 0.01 e in the median, and by about 0.3 e at most, in perchlorates, where our DFT code's match a calculation with all the electrons."}, "notes": ["A Bader charge is not an oxidation state: in a salt it's usually smaller, and in an alloy it also counts how the atoms share the space.", "Our own script averages the atoms' charges, and gives any maximum of the density on a bond between two like atoms of a non-metal or metalloid to those atoms.", "The values leave out spin–orbit coupling.", "The remaining notes are on the crystal's structure and ground state.", "Nearly all the compounds of Po from which the hull is built are copies of like elements' compounds, so a missing competing phase is likelier than usual.", "Without spin–orbit coupling, the gap in r²SCAN+rVV10 of a compound of Pb, Bi or Po can be far wider than the real one, as it is in PbTe and Bi₂Te₃.", "With spin–orbit coupling a gap in r²SCAN+rVV10 is usually too narrow, so it needn't be nearer the real one than the gap without."], "values": {"mean_charges_e": {"Ca": 1.49, "Po": -1.44, "I": -0.77}, "mean_basin_volumes_Å3": {"Ca": 14.9, "Po": 52.2, "I": 53.5}}, "structure": {"cell": {"a": 4.535, "c": 10.709}, "sites": [["Ca", "2d", "1/3", "2/3", 0.1782], ["Po", "1a", 0, 0, 0], ["I", "2d", "1/3", "2/3", 0.6604]], "relaxed_in": "r²SCAN+rVV10", "starting_structure": "a guess, made by putting other elements into another crystal's structure, with its cell estimated from like compounds, by learned potentials and a fit to DFT's volumes"}, "ground_state": {"method": "r²SCAN+rVV10", "program": "our DFT code", "energy_above_hull_meV_per_atom": 5, "magnetic_order": "none"}, "notes_on_the_results": {"notes": ["The remaining notes are on the crystal's structure and ground state.", "The crystal's relaxation began in space group C2/m with 5 atoms in the primitive cell, and ended within 0.03 Å of the higher symmetry of space group P-3m1."]}, "run_times": {"this_property": ["Our DFT code, r²SCAN+rVV10 single point with Bader charges (5 atoms, 192 k-points): 38 s on 4 vCPUs (Intel Xeon)."]}}